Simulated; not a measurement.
{"formula": "HfZr2Ni3PdAs4", "space_group": "Pm", "property": "electric field gradients and quadrupole couplings", "method": {"name": "r²SCAN", "program": "our DFT code", "known_error": "In our tests on 74 crystals, 83 quadrupole couplings of various elements lay typically 10% from the measured ones, and within 25% four times in five, though small ones can be far off."}, "notes": ["The gradients are for atoms at rest. Vzz is the tensor's principal value of largest size. A coupling is the size of eQVzz/h, for the isotope's tabulated quadrupole moment Q (Stone, IAEA, INDC(NDS)-0833, 2021). A site's number counts its element's sites in the structure's order.", "Spin–orbit coupling is left out, which can move the gradients at and beside Hf. In our tests it moved some heavy elements' by next to nothing, and Bi's in Bi₂Se₃ by over half."], "caution": "Some of these results are doubtful; see the notes after them.", "structure": {"cell": {"a": 6.551, "b": 3.826, "c": 7.316, "beta": 90.09}, "sites": [["Hf", "1a", 0, 0, 0], ["Zr", "1a", 0.4866, 0, 0.8731], ["Zr", "1b", 0.9403, 0.5, 0.383], ["Ni", "1a", 0.0899, 0, 0.6335], ["Ni", "1b", 0.3002, 0.5, 0.1285], ["Ni", "1b", 0.8445, 0.5, 0.7513], ["Pd", "1a", 0.6067, 0, 0.2607], ["As", "1a", 0.2259, 0, 0.3189], ["As", "1a", 0.7181, 0, 0.5844], ["As", "1b", 0.2109, 0.5, 0.7927], ["As", "1b", 0.709, 0.5, 0.0558]], "relaxed_in": "r²SCAN", "starting_structure": "a calculated one from the Open Quantum Materials Database"}, "values": {"sites": {"Hf": {"Vzz_1e21_V_per_m2": -8.01, "asymmetry": 0.15, "isotope": "177Hf", "quadrupole_coupling_size_MHz": 652, "highest_NQR_line_MHz": 139}, "Zr1": {"Vzz_1e21_V_per_m2": -2.96, "asymmetry": 0.73, "isotope": "91Zr", "quadrupole_coupling_size_MHz": 12.6, "highest_NQR_line_MHz": 3.48}, "Zr2": {"Vzz_1e21_V_per_m2": 6.02, "asymmetry": 0.87, "isotope": "91Zr", "quadrupole_coupling_size_MHz": 25.6, "highest_NQR_line_MHz": 6.93}, "Ni1": {"Vzz_1e21_V_per_m2": -1.8, "asymmetry": 0.14, "isotope": "61Ni", "quadrupole_coupling_size_MHz": 7.03, "highest_NQR_line_MHz": 3.53}, "Ni2": {"Vzz_1e21_V_per_m2": 2.16, "asymmetry": 0.42, "isotope": "61Ni", "quadrupole_coupling_size_MHz": 8.47, "highest_NQR_line_MHz": 4.36}, "Ni3": {"Vzz_1e21_V_per_m2": 3.38, "asymmetry": 0.06, "isotope": "61Ni", "quadrupole_coupling_size_MHz": 13.3, "highest_NQR_line_MHz": 6.63}, "Pd": {"Vzz_1e21_V_per_m2": null}, "As1": {"Vzz_1e21_V_per_m2": -3.16, "asymmetry": 0.66, "Vzz_axis": "along b", "isotope": "75As", "quadrupole_coupling_size_MHz": 23.7, "highest_NQR_line_MHz": 12.7}, "As2": {"Vzz_1e21_V_per_m2": -13.6, "asymmetry": 0.82, "Vzz_axis": "towards a neighbouring Zr", "isotope": "75As", "quadrupole_coupling_size_MHz": 102, "highest_NQR_line_MHz": 56.5}, "As3": {"Vzz_1e21_V_per_m2": 10.7, "asymmetry": 0.13, "Vzz_axis": "towards a neighbouring Ni", "isotope": "75As", "quadrupole_coupling_size_MHz": 80.8, "highest_NQR_line_MHz": 40.5}, "As4": {"Vzz_1e21_V_per_m2": 7.53, "asymmetry": 0.27, "Vzz_axis": "at 17° to its shortest bond (to Ni)", "isotope": "75As", "quadrupole_coupling_size_MHz": 56.7, "highest_NQR_line_MHz": 28.7}}}, "ground_state": {"method": "r²SCAN", "program": "our DFT code", "energy_above_hull_meV_per_atom": 38, "magnetic_order": "none"}, "notes_on_the_results": {"notes": ["In 10²¹ V/m², Vzz comes out as −3.93 (asymmetry 0.68) at Pd. That isn't given as a value, since it's what is left of large parts that cancel, on which our codes have disagreed.", "By Löwdin's projections, As2's p orbital along the axis of Vzz holds 1.36 electrons, and the two across it 1.25 each on average; As3's p orbital along the axis of Vzz holds 1.23 electrons, and the two across it 1.32 each on average; As4's p orbital along the axis of Vzz holds 1.28 electrons, and the two across it 1.31 each on average. These counts move charge from anions to cations, so they compare only between sites with like neighbours, and to about 0.03 electron. In our tests an imbalance of under 0.2 electron followed the gradient poorly.", "The gradient at Ni1, Ni2 and Ni3 is less sure than the known error says. In our repeats of gradients over 0.3 × 10²¹ V/m² that passed our other checks, our DFT code's and VASP's sizes differed by over a quarter at 17 of 48 sites of Ni and 12 of 44 of Ir, against 4% of all others.", "At Hf, Zr1, Zr2, Ni1, Ni2 and Ni3, a coarser mesh of k-points may change the gradient by up to a quarter, or by 0.04 × 10²¹ V/m² where it is small.", "Where the asymmetry is near 1, Vzz's sign and axis say little."]}, "run_times": {"this_property": ["Our DFT code, r²SCAN single point with electric field gradients, 2 runs (11 atoms): 34 s (480 k-points) and 44 s (1,008 k-points) on 16 vCPUs.", "Our DFT code, r²SCAN single point (11 atoms, 480 k-points): 63 s on 16 vCPUs (Intel Xeon).", "Together these used 38 vCPU-minutes."]}}